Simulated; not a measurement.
{"formula": "ZnSb", "space_group": "Pbca", "property": "relaxed structure and ground state", "method": {"name": "vdW-DF3-opt2", "program": "VASP 6.6.1", "in_general": "The crystal is relaxed with density functional theory in VASP, a plane-wave PAW code, using vdW-DF3-opt2, a nonlocal van der Waals functional, with spin. DFT starts from a learned potential's guess (PET-MAD or PET-OMat) where that lies near the starting structure, and from the starting structure too where the guess goes far. A few collinear magnetic orders are tried wherever a moment survives, and the relaxation keeps the starting symmetry unless such an order lowers it. All this is at 0 K, for perfectly ordered crystals, without zero-point energy, spin–orbit coupling or a Hubbard U. VASP gives the energies, forces and stresses, and our own optimiser moves the atoms and the cell, with the stress corrected for the finite cutoff."}, "values": {"volume_Å3_per_atom": 24.59, "density_g_per_cm3": 6.32, "formation_energy_eV_per_atom": -0.02, "band_gap_eV": 0.0, "magnetic_order": "none"}, "structure": {"cell": {"a": 6.251, "b": 7.743, "c": 8.127}, "sites": [["Zn", "8c", 0.0424, 0.1065, 0.1268], ["Sb", "8c", 0.1419, 0.5839, 0.89]], "relaxed_in": "vdW-DF3-opt2", "starting_structure": "a measured one from the Crystallography Open Database", "before_relaxation": {"space_group": "Pbca", "cell": {"a": 6.218, "b": 7.741, "c": 8.115}, "sites": [["Zn", "8c", 0.0461, 0.1115, 0.1327], ["Sb", "8c", 0.142, 0.5841, 0.8917]]}}, "measured": ["Measured at an unlisted temperature: a = 6.218 Å, b = 7.741 Å and c = 8.115 Å (Wyckoff, Crystal Structures, volume 1, 1963; COD 9008882). The relaxed volume is 0.7% larger. In the measured cell, the relaxed fractional coordinates put every atom within 0.07 Å of its measured place."], "notes_on_the_results": {"notes": ["Relaxed ZnSb: space group Pbca, 16 atoms in the primitive cell, 24.59 Å³ per atom, 6.32 g/cm³", "Neighbours: Zn has 4 Sb at 2.66 to 2.91 Å and 1 Zn at 2.69 Å. Sb has 4 Zn at 2.66 to 2.91 Å and 1 Sb at 2.83 Å.", "Formation energy: −0.020 eV per atom, from hcp Zn (space group P6_3/mmc) and rhombohedral Sb (space group R-3m).", "Magnetism: no moments survive from a start with parallel spins.", "Band gap (vdW-DF3-opt2): none, or under 0.05 eV, as the valence and conduction bands touch or nearly do. They are at most 0.01 eV apart, and the search goes no further. The density of states at the Fermi level, averaged over about 0.1 eV, is under 0.02 per eV per atom."]}, "run_times": {"this_calculation": ["VASP, vdW-DF3-opt2 single point, 3 runs (16 atoms): from 1.7 min (48 k-points) to 2.1 min (64 k-points) on 32 vCPUs, summing to 5.6 min.", "The learned potential PET-OMat, finite-difference Hessian to precondition DFT's relaxation, 2 runs (16 atoms): 8 to 10 s each on 4 vCPUs.", "VASP, vdW-DF3-opt2 relaxation, 2 runs (16 atoms, 5 steps): 5.2 min (24 k-points) and 5.8 min (48 k-points) on 32 vCPUs.", "VASP, vdW-DF3-opt2 single point with band energies (16 atoms, 48 k-points, bands at 408 k-points): 35 min on 32 vCPUs (AMD EPYC).", "Together these used 27 vCPU-hours."]}}